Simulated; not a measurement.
{"step": "BH2OH* → BHOH* + H*", "face": "Mo(110)", "about": "Part of a network of reactions for the thermal atomic layer deposition of Mo on itself. The slab was cut from the crystal at rev-vdW-DF2's lattice (a = 3.149 Å), and is 6.7 Å thick, with its lowest 50% of atoms held. In rev-vdW-DF2's tests of this slab with Cl, CO and an adatom, a finer k-mesh than the energies' moved an energy of adsorption by up to 0.03 eV (1.5%), a wider cell (where the site was the same) by 0.02 eV (0.8%), and more held layers by 0.02 eV (0.9%), where the percentages are of those energies' mean size. ", "method": "Plane-wave PAW DFT in our DFT code. rev-vdW-DF2 made the structures and vibrations, from starts that learned potentials proposed, and r²SCAN+rVV10, optB88-vdW and RPBE are single points on those structures. optB88-vdW is close kin to rev-vdW-DF2, so their agreement shows little, and RPBE has no dispersion, so it binds large fragments too weakly. A star marks what is adsorbed. Each fragment is alone in its cell on a clean face, where a film that grows is crowded and rough. Energies are electronic, with no zero-point energy unless they say so. The slab is Mo64, with its lowest 32 atoms held, in a cell of 1.12 nm² by 22.5 Å, with a dipole correction. Its k-mesh is 2×2 shifted for structures and 3×3 for energies, which are extrapolated from a Gaussian smearing of 0.2 eV. Each energy had a search for lower electronic states. rev-vdW-DF2's also tested for a magnet, and the other methods have spin only where it found one. Wavenumbers are with the slab held still, so by the reduced mass the stretch of a bond to one of its atoms is too low, by up to about half where that atom is much the lighter. Reactants and products are each at their lowest found, and apart, from runs that aren't among those timed here. Free molecules and solids were relaxed in rev-vdW-DF2 too, in cells and meshes of their own, and each method has one cutoff for them and the slab. Atoms count as bonded within 1.22 times the sum of their covalent radii plus 0.1 Å, and hollows of different stacking aren't told apart.", "search": "The learned potential PET-MAD began 18 scans and 40 guesses with the bonds half made, and refined the lowest, which it also tried at 24 other places. Another learned potential climbed from 32 copies of the lowest tops. DFT tried 3 of the lowest paths, and a lower one may exist. Moves between sites and conformers are taken to be faster than the step. One calculator jumped between all these structures, which is the likely cause of any warning on its trajectory's energy.", "known_errors": ["Against 15 barriers of small molecules on Ru, Rh, Ir and NiAl, derived from measurements (three are those of functionals that match molecular beams, one of them RPBE), the mean absolute error was 0.41 eV (46% of the mean size) in rev-vdW-DF2, 0.50 (55%) in r²SCAN+rVV10, 0.35 (39%) in optB88-vdW and 0.16 (18%) in RPBE. On average rev-vdW-DF2 put the 7 from the gas 0.56 eV (77%) too low, the 5 splittings on the surface 0.29 eV (31%) too low and the 3 recombinations 0.28 eV (22%) too high. In rev-vdW-DF2, 29 differences between them of over 0.2 eV (0.87 on average) were 58% off, and 86% had the right sign. So rev-vdW-DF2 missed our pass mark (0.2 eV and 25%, with differences under 50% off and 85% right in sign). RPBE met it. Trends between faces are barely tested. No measured case had a halogen, a precursor or a large ligand, or was on Mo or a silicide.", "A random 162 steps were searched again on PET-MAD alone, about three times as hard and from another seed. In rev-vdW-DF2 its top was over 0.1 eV lower (about 14% of a typical barrier) in 24, and that much higher in 11. Only 10 of the lower ones were converged saddles that lead to the products, and those were at most 0.5 eV lower.", "As a test of the program alone, VASP made r²SCAN+rVV10 single points on the same structures for 1099 steps of smaller fragments without spin. Its barriers differed from our DFT code's by a mean 0.004 eV (0.6% of their mean size), and by at most 0.03."], "outcome": "The top is a saddle that was converged on DFT's forces, with a negative curvature along its mode. DFT relaxations from its two sides gave the structures before and after it. Those could stop at 0.05 eV/Å, so either may be a shelf and no true minimum.", "top_above_the_reactants_eV": {"rev-vdW-DF2": 0.32, "r²SCAN+rVV10": 0.31, "optB88-vdW": 0.33, "RPBE": 0.16, "range": "0.17 eV, 61% of their mean size (0.02 eV without RPBE)"}, "top_above_the_free_molecule_eV": {"rev-vdW-DF2": -1.86, "r²SCAN+rVV10": -2.11, "optB88-vdW": -1.72, "RPBE": -1.31, "range": "0.80 eV, 46% of their mean size (0.39 eV without RPBE)", "signs": "agree"}, "reaction_energy_eV": {"rev-vdW-DF2": -0.05, "r²SCAN+rVV10": -0.09, "optB88-vdW": -0.03, "RPBE": -0.19, "range": "0.16 eV, of values near zero (0.06 eV without RPBE)", "signs": "too near zero to tell"}, "rates": {"about": "By transition-state theory, at kT/h over the highest in free energy of the top and the two sides, with no tunnelling, diffusion or count of equivalent paths. Where two fragments meet, a constant is per site, and is to be multiplied by both coverages. The adsorbate's atoms vibrate harmonically on a rigid slab, with imaginary modes and those under 50 cm⁻¹ raised to that, which understates the entropy of what is loosely bound.", "°C": [200, 300, 400], "forward": {"rev-vdW-DF2_zero_point_change_to_the_top_eV": -0.08, "rev-vdW-DF2_prefactor_over_the_top_at_300_°C_per_s": "1.4e+13", "log10_rate_constant_per_s": {"rev-vdW-DF2": [10.6, 11.1, 11.4], "r²SCAN+rVV10": [10.6, 11.1, 11.5], "optB88-vdW": [10.4, 11.0, 11.3], "RPBE": [12.3, 12.5, 12.6], "range": [1.9, 1.5, 1.3], "range_without_RPBE": [0.2, 0.1, 0.2]}}, "backward": {"rev-vdW-DF2_zero_point_change_to_the_top_eV": 0.03, "rev-vdW-DF2_prefactor_over_the_top_at_300_°C_per_s": "1.7e+12", "log10_rate_constant_per_s": {"rev-vdW-DF2": [8.1, 8.8, 9.3], "r²SCAN+rVV10": [7.7, 8.5, 9.0], "optB88-vdW": [8.1, 8.9, 9.3], "RPBE": [8.3, 9.0, 9.5], "range": [0.6, 0.5, 0.5], "range_without_RPBE": [0.4, 0.4, 0.3]}}, "from_the_gas": {"about": "Of an ideal gas that is trapped at every collision, and then either leaves or takes this step, on 15 sites a nm².", "collisions_per_site_and_s_at_10_Pa": [15000.0, 13000.0, 12000.0], "log10_chance_per_collision": {"rev-vdW-DF2": [0.0, 0.0, 0.0], "r²SCAN+rVV10": [0.0, 0.0, 0.0], "optB88-vdW": [0.0, 0.0, 0.0], "RPBE": [0.0, 0.0, 0.0], "range": [0.0, 0.0, 0.0], "range_without_RPBE": [0.0, 0.0, 0.0]}}}, "in_rev-vdW-DF2": {"apart": {"BH2OH*": "B to 3 Mo; H to 1 Mo (×2); O to 1 Mo", "BHOH*": "B to 3 Mo; H to 1 Mo", "H*": "H to 3 Mo"}, "along_the_path": {"before": {"eV_against_the_top_on_the_structures_mesh": -0.15, "parting_B1–H3_Å": 1.29, "bonded": "B to 3 Mo; H to 1 Mo (×2); O to 1 Mo"}, "top": {"eV_against_the_top_on_the_structures_mesh": 0.0, "parting_B1–H3_Å": 1.45, "bonded": "B to 3 Mo; H to 1 Mo (×2)"}, "after": {"eV_against_the_top_on_the_structures_mesh": -0.36, "parting_B1–H3_Å": 2.84, "bonded": "B to 3 Mo; H to 1 Mo; H to 3 Mo"}}, "at_the_top": {"bonds_to_the_slab_Å": {"B1–Mo(s)": [2.34, 2.35, 2.55], "H2–Mo(s)": [1.86], "H3–Mo(s)": [1.86]}, "own_bonds_Å": {"B1–H2": 1.34, "B1–H3": 1.45, "B1–O4": 1.39, "O4–H5": 0.97}, "bader_charge_e": -0.66, "bader_charges_e": {"B1": 1.04, "H2": -0.5, "H3": -0.43, "O4": -1.33, "H5": 0.56}, "work_function_eV": {"clean": 4.84, "with_it": 4.81}, "d_band_centre_of_the_bonded_atoms_when_clean_eV": -0.21, "largest_move_of_a_slab_atom_Å": 0.08, "wavenumbers_cm-1": "51i 115 222 256 382 405 542 681 978 1023 1150 1471 1549 1570 3673", "structure_Å": "B1 0.00 0.00 1.76; H2 -0.12 -1.34 1.81; H3 1.43 0.17 1.63; O4 -0.44 0.44 3.01; H5 -0.16 1.35 3.21; Mo(s) -0.63 -1.44 0.03; Mo(s) -1.52 1.12 0.05; Mo(s) 1.17 1.10 0.05"}}, "notes": ["No barrier was sought between the gas and its adsorbed state."], "run_times": ["a search for a fragment's poses with the learned potential PET-MAD (69 atoms): 109 s on 16 vCPUs (AMD EPYC).", "a search for a step's saddles with the learned potential PET-MAD (69 atoms): 454 s on 16 vCPUs (AMD EPYC).", "rev-vdW-DF2 search for a saddle and its ends in our DFT code, with the learned potential PET-MAD choosing the steps, 2 runs (69 atoms): 425 to 683 s each on 16 vCPUs (AMD EPYC).", "rev-vdW-DF2 relaxation of a slab in our DFT code (64 atoms): 29 s on 16 vCPUs (AMD EPYC).", "rev-vdW-DF2 single point on a slab in our DFT code, with a search for lower electronic states, 3 runs (64 to 69 atoms): 19 to 338 s each on 16 vCPUs (AMD EPYC).", "r²SCAN+rVV10 single point on a slab in our DFT code, with a search for lower electronic states, 2 runs (64 to 69 atoms): 123 to 194 s each on 16 vCPUs (AMD EPYC).", "optB88-vdW single point on a slab in our DFT code, with a search for lower electronic states, 2 runs (64 to 69 atoms): 37 to 59 s each on 16 vCPUs (AMD EPYC).", "RPBE single point on a slab in our DFT code, with a search for lower electronic states, 2 runs (64 to 69 atoms): 32 to 51 s each on 16 vCPUs (AMD EPYC).", "searches for saddles and their ends with a learned potential, and not DFT (69 atoms): 20 s on one shared H100.", "rev-vdW-DF2 force constants of an adsorbate by finite differences in our DFT code (69 atoms): 482 s on 16 vCPUs (AMD EPYC)."]}